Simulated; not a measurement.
{"title": "On LaCl₃(10-10), one La atom takes 1 DME", "sort": "ligand addition", "process": "A model of a step in thermal atomic layer etching. Materials and reagents are varied systematically, so this pair needn't be a known or workable etch.", "surface": "LaCl₃(10-10). The reacting atom is one of the top La atoms, chosen for its low coordination. It starts with 8 Cl as neighbours, of which no Cl is terminal.", "notation": "Each energy is that of its equation's right side less the left, so it's negative where energy is released. What isn't in square brackets is a gas. DME is 1,2-dimethoxyethane.", "series": [{"series": "On chlorides, heavier halides and chlorinated surfaces, a metal atom takes 1 DME", "what_changes": "the surface", "here": "LaCl₃(10-10)"}, {"series": "On LaCl₃(10-10), one La atom takes 1 of a neutral base", "what_changes": "the ligand", "here": "DME"}], "method": {"slab": "The slab was cut from the crystal, at r²SCAN+rVV10's lattice, as a stoichiometric and nonpolar one whose ending the learned potential PET-MAD chose. Both its sides were relaxed in r²SCAN+rVV10 before its lowest atoms were held. For this record DFT relaxed all but the 24 held atoms of the slab's 96 (La₂₄Cl₇₂), in a periodic cell of 14.92 by 15.09 Å at 60° (1.96 nm²) that is 32.5 Å high.", "dft": "Plane-wave PAW DFT in our DFT code, with a cutoff of 570 eV (around which the plane waves fade out), the Γ point alone, Gaussian smearing of 0.02 eV and a dipole correction. Each gas is one molecule in a box, at the same cutoff. Structures were converged on r²SCAN+rVV10's own forces, to 0.03 eV/Å unless a doubt says otherwise, by our optimiser, in which a learned potential only chooses the next point. Each energy is then a single point with a search for lower electronic states, magnetic ones included. The values in HSE06-D3(BJ), rev-vdW-DF2, RPBE and ωB97M-V are such single points on r²SCAN+rVV10's structures, and not those methods' own minima or saddles. RPBE has no dispersion term, so can put a state that dispersion binds, as it does a large adsorbed molecule, far too high.", "search": "Each changed surface was searched with the potential PET-MAD-S 1.6, learned from r²SCAN without spin, with D3(BJ) added, in 144 to 480 relaxations from random starts, short hot dynamics, ligands placed anew and hops of anions. Only forms in which every ligand is whole and bonded to the reacting atom, and no other metal atom has moved by over 1.6 Å, were counted. Those counts include a deeper search, from new starts and with more moves of anions, for the surface without its La atom and 3 Cl. The vacancy was also searched without the limit on moves, which gained 0.1 eV at most. Molecules' shapes and spins were searched with the learned potential OrbMol-v2. DFT relaxed the lowest one or few of each, and its own lowest is given. A lower form may exist.", "crystal": "The bulk crystal is LaCl₃ in the space group P6_3/m, relaxed in r²SCAN+rVV10, with a 4×4×5 mesh of k-points."}, "known_errors": ["This sort of step hasn't been checked against measurements on surfaces.", "A search with twice the effort and another seed led DFT to a form of one of the changed surfaces over 0.1 eV lower in 11 of 46 repeated cases (by up to 1.33 eV). Those repeats were made without any deeper search. On halides, slabs with 1.5 to 2.1 times the atoms changed 12 cases' energies by 0.076 eV on average (2.1% of their mean size), and by at most 0.22. VASP, on the same structures and where it found the same total moments, changed 26 cases' energies by 0.035 eV on average (1.3% of their mean size), and by at most 0.18. A finer k-mesh changed 24 cases' energies by 0.007 eV on average (0.2% of their mean size), and by at most 0.08.", "With two or more ligands on the atom, one search alone can miss a far lower form. ", "Molecules and crystals passed our check of the changes between like cases, against measured or tabulated enthalpies, which include the vibrations that these energies lack. r²SCAN+rVV10's mean errors, with their shares of the enthalpies' mean size, were 0.17 eV (5%) for 19 sublimations of halides, 0.10 eV (9%) for 13 gaseous dimers and adducts, 0.31 eV (33%) for 9 gas reactions that each exchange two to four F for Cl (half of it from InF₃ alone) and 0.33 eV (35%) for 4 reactions that form gaseous acetylacetonates. In the first two groups its values mostly lie above the enthalpies. On r²SCAN+rVV10's structures the four shares were 4, 8, 50 and 52% in HSE06-D3(BJ); 11, 10, 39 and 46% in rev-vdW-DF2; 43, 42, 41 and 53% in RPBE; 4, 5, 35 and 24% in ωB97M-V.", "Energies are electronic ones, extrapolated to no smearing, with no zero-point, thermal or entropy terms and no spin–orbit coupling. They hold for this slab and coverage, and the slab's size wasn't varied for this case.", "These are differences between minima. No barrier was calculated, nor any decomposition of the ligands, and each gas is the one written molecule, though some would condense or form larger ones."], "values": [{"quantity": "energy to take up the last ligand", "definition": "[the starting surface] + DME → [the surface with 1 DME on its La atom]", "eV": {"r²SCAN+rVV10": -1.29, "HSE06-D3(BJ)": -1.27, "rev-vdW-DF2": -1.17, "RPBE": 0.05, "ωB97M-V": -1.4}, "agreement": "The 4 methods with dispersion agree on the sign, and span 0.23 eV, or 18% of r²SCAN+rVV10's value. RPBE, without dispersion, has the opposite sign to r²SCAN+rVV10."}, {"quantity": "energy for the atom to leave with its ligands", "definition": "[the surface with 1 DME on its La atom] → [the surface without its La atom and 3 Cl] + LaCl₃(DME)", "eV": {"r²SCAN+rVV10": 4.37, "HSE06-D3(BJ)": 4.57, "rev-vdW-DF2": 3.94, "RPBE": 1.03, "ωB97M-V": 4.88}, "agreement": "The 4 methods with dispersion agree on the sign, and span 0.94 eV, or 22% of r²SCAN+rVV10's value. RPBE, without dispersion, has the same sign as r²SCAN+rVV10."}, {"quantity": "energy for the atom to leave as its plain halide", "definition": "[the starting surface] → [the surface without its La atom and 3 Cl] + LaCl₃", "eV": {"r²SCAN+rVV10": 4.93, "HSE06-D3(BJ)": 5.1, "rev-vdW-DF2": 4.51, "RPBE": 2.21, "ωB97M-V": 5.44}, "agreement": "The 4 methods with dispersion agree on the sign, and span 0.93 eV, or 19% of r²SCAN+rVV10's value. RPBE, without dispersion, has the same sign as r²SCAN+rVV10."}, {"quantity": "energy of the whole removal from this site", "definition": "[the starting surface] + DME → [the surface without its La atom and 3 Cl] + LaCl₃(DME)", "eV": {"r²SCAN+rVV10": 3.08, "HSE06-D3(BJ)": 3.3, "rev-vdW-DF2": 2.78, "RPBE": 1.08, "ωB97M-V": 3.48}, "agreement": "The 4 methods with dispersion agree on the sign, and span 0.70 eV, or 23% of r²SCAN+rVV10's value. RPBE, without dispersion, has the same sign as r²SCAN+rVV10."}, {"quantity": "energy of the whole removal from the bulk crystal", "definition": "[one La atom's share of the bulk crystal] + DME → LaCl₃(DME)", "eV": {"r²SCAN+rVV10": 1.64, "HSE06-D3(BJ)": 1.85, "rev-vdW-DF2": 1.46, "RPBE": 0.37, "ωB97M-V": 1.83}, "agreement": "The 4 methods with dispersion agree on the sign, and span 0.39 eV, or 24% of r²SCAN+rVV10's value. RPBE, without dispersion, has the same sign as r²SCAN+rVV10."}], "notes": ["With 1 DME, 1 of the surface's own Cl has gone to a new site, and that state's energy includes this, on which the methods can differ much."], "states": {"about": "All of these are r²SCAN+rVV10's, unless a key names another method. An atom's number is its place in the cell, and a bonded neighbour is any atom within about 1.3 times the sum of the covalent radii. A slab's gap and edges are those of the whole thin slab at its k-points, surface states and underside included, so they aren't the material's own. Where a molecule has no bound empty level, its LUMO is a state of its box. The dipole is the whole cell's, and is positive where its positive end is on top. Numbers differ from state to state. Positions are those of the reacting atom, its ligands and their bonded neighbours, or of the atoms around a vacancy, with the vacuum along +z.", "each": [{"state": "the starting surface", "formula": "La₂₄Cl₇₂", "bonded_neighbours_Å": {"La22": "8 Cl at 2.87 to 3.00"}, "bonds_that_tie_it_to_the_surface_Å": {"La22": [2.87, 2.87, 2.89, 2.93, 2.95, 2.95, 3.0, 3.0]}, "bader_charges_e": {"La22": 2.14}, "gap_eV": {"r²SCAN+rVV10": 4.34, "HSE06-D3(BJ)": 5.71}, "band_edges_from_the_vacuum_eV": {"r²SCAN+rVV10": {"highest_filled": -8.01, "lowest_empty": -3.68}, "HSE06-D3(BJ)": {"highest_filled": -8.57, "lowest_empty": -2.87}}, "dipole_e_Å": -0.01, "positions_Å": "La22 11.19 1.09 16.20; Cl56 10.42 -1.09 14.37; Cl57 13.23 -1.09 16.48; Cl65 12.98 1.09 13.88; Cl75 10.42 3.28 14.37; Cl76 13.23 3.28 16.48; Cl77 8.31 1.09 15.90; Cl85 10.32 -1.09 17.85; Cl89 10.31 3.28 17.85"}, {"state": "the surface with 1 DME on its La atom", "formula": "La₂₄C₄H₁₀O₂Cl₇₂", "other_starts_relaxed_by_dft_lie_higher_by_eV": [0.02, 0.13, 0.17], "bonded_neighbours_Å": {"La22": "O101 2.54, O97 2.64, Cl89 2.90, Cl76 2.91, Cl56 3.00, Cl57 3.00, Cl65 3.00, Cl77 3.00, Cl75 3.02"}, "bonds_that_tie_it_to_the_surface_Å": {"La22": [2.9, 2.91, 3.0, 3.0, 3.0, 3.0, 3.02]}, "ligands'_bonds_to_metal_atoms_Å": ["DME: O97–La22 2.64, O101–La22 2.54"], "rise_from_its_starting_place_Å": 0.26, "bader_charges_e": {"La22": 2.19, "O97": -1.14, "O101": -1.15, "sum over the ligands": 0.08}, "gap_eV": {"r²SCAN+rVV10": 3.78, "HSE06-D3(BJ)": 5.16}, "band_edges_from_the_vacuum_eV": {"r²SCAN+rVV10": {"highest_filled": -6.92, "lowest_empty": -3.14}, "HSE06-D3(BJ)": {"highest_filled": -7.51, "lowest_empty": -2.34}}, "dipole_e_Å": 0.58, "positions_Å": "La22 11.29 1.27 16.47; Cl56 10.36 -1.08 14.86; Cl57 13.13 -1.09 16.59; Cl65 12.91 1.10 13.95; Cl75 10.44 3.31 14.42; Cl76 13.21 3.46 16.42; Cl77 8.33 1.22 15.92; Cl89 10.28 3.56 17.93; O97 12.67 1.29 18.71; C98 14.10 1.37 18.87; C99 12.14 0.44 19.74; C100 10.64 0.54 19.75; O101 10.14 0.17 18.45; C102 8.83 -0.44 18.56; H103 14.48 2.06 18.13; H104 14.32 1.75 19.87; H105 14.55 0.38 18.73; H106 12.46 -0.59 19.56; H107 12.51 0.78 20.71; H108 10.26 -0.17 20.49; H109 10.30 1.55 19.98; H110 8.58 -0.86 17.59; H111 8.88 -1.24 19.29; H112 8.09 0.32 18.83"}, {"state": "DME", "formula": "C₄H₁₀O₂", "bader_charges_e": {"O5": -1.12}}, {"state": "the surface without its La atom and 3 Cl", "formula": "La₂₃Cl₆₉", "other_starts_relaxed_by_dft_lie_higher_by_eV": [0.01, 0.19, 0.56], "bonded_neighbours_Å": {"Cl55": "La13 2.77, La14 2.88", "Cl73": "La21 2.77, La20 2.88", "Cl63": "La17 2.80, La16 2.80", "Cl85": "La20 2.76, La16 2.98", "Cl81": "La14 2.76, La17 2.98", "La14": "Cl81 2.76, Cl54 2.85, Cl55 2.88, Cl59 2.89, Cl82 2.90, Cl56 2.90, Cl76 2.94", "La20": "Cl85 2.76, Cl61 2.85, Cl73 2.88, Cl84 2.89, Cl68 2.89, Cl70 2.90, Cl69 2.93", "La16": "9 Cl at 2.80 to 3.09"}, "gap_eV": {"r²SCAN+rVV10": 4.16, "HSE06-D3(BJ)": 5.48}, "dipole_e_Å": 0.16, "positions_Å": "La14 18.58 9.74 15.98; La16 22.20 16.32 14.21; La20 18.58 18.67 15.98; Cl55 17.50 12.23 15.02; Cl63 20.38 14.20 14.05; Cl73 17.50 16.18 15.02; Cl81 20.50 11.62 16.61; Cl85 20.50 16.79 16.61"}, {"state": "LaCl₃(DME)", "formula": "LaC₄H₁₀O₂Cl₃", "other_starts_relaxed_by_dft_lie_higher_by_eV": [0.06], "bonded_neighbours_Å": {"La1": "O9 2.60, O5 2.61, Cl3 2.63, Cl4 2.63, Cl2 2.64"}, "bader_charges_e": {"La1": 2.11, "Cl2": -0.73, "Cl3": -0.72, "Cl4": -0.72, "O5": -1.14, "O9": -1.15}, "homo_lumo_gap_eV": {"r²SCAN+rVV10": 5.17, "HSE06-D3(BJ)": 6.51}, "positions_Å": "La1 8.37 7.93 10.22; Cl2 8.09 6.09 8.34; Cl3 6.10 8.44 11.44; Cl4 10.45 7.63 11.81; O5 8.85 10.45 10.68; C6 8.78 10.85 12.06; C7 10.06 10.87 10.05; C8 9.90 10.67 8.57; O9 9.52 9.31 8.34; C10 9.54 8.99 6.93; H11 7.84 10.46 12.44; H12 9.62 10.42 12.61; H13 8.79 11.94 12.12; H14 10.90 10.28 10.45; H15 10.24 11.93 10.26; H16 9.12 11.32 8.17; H17 10.84 10.88 8.06; H18 8.86 9.65 6.40; H19 9.20 7.96 6.84; H20 10.55 9.09 6.55"}, {"state": "LaCl₃", "formula": "LaCl₃", "bonded_neighbours_Å": {"La1": "Cl3 2.58, Cl4 2.58, Cl2 2.58"}, "bader_charges_e": {"La1": 2.07, "Cl4": -0.69}}]}, "run_times": ["r²SCAN+rVV10 relaxation in our DFT code, with the learned potential PET-MAD choosing the steps, 13 runs (92 to 112 atoms): 38 to 132 s each on 16 vCPUs (AMD EPYC, Intel Xeon).", "r²SCAN+rVV10 single point in our DFT code, with a search for lower electronic states, 13 runs (92 to 112 atoms): 76 to 438 s each on 16 vCPUs (AMD EPYC, Intel Xeon).", "search for low forms with the learned potential PET-MAD and D3(BJ), 5 runs (92 to 112 atoms): 737 to 2,035 s each on 16 vCPUs (AMD EPYC, Intel Xeon).", "search for low forms with the learned potential PET-MAD and D3(BJ) (96 atoms): 1,406 s on 32 vCPUs (AMD EPYC).", "rev-vdW-DF2 single point in our DFT code, with a search for lower electronic states, 4 runs (92 to 112 atoms): 58 to 148 s each on 16 vCPUs (AMD EPYC).", "RPBE single point in our DFT code, with a search for lower electronic states, 4 runs (92 to 112 atoms): 40 to 95 s each on 16 vCPUs (AMD EPYC, Intel Xeon).", "HSE06-D3(BJ) single point in our DFT code, with a search for lower electronic states, 3 runs (92 to 96 atoms): 18 to 22 s each on one H200.", "ωB97M-V single point in our DFT code, with a search for lower electronic states, 2 runs (96 to 112 atoms): 46 to 64 s each on one H100.", "HSE06-D3(BJ) single point in our DFT code, with a search for lower electronic states (112 atoms): 26 s on one H100.", "search for a molecule's low forms with the learned potential OrbMol-v2, 3 runs (4 to 20 atoms): 12 to 69 s each on 8 vCPUs (AMD EPYC, Intel Xeon).", "r²SCAN+rVV10 relaxation of a molecule in our DFT code, with the learned potential OrbMol-v2 choosing the steps, 4 runs (4 to 20 atoms): 17 to 148 s each on 16 vCPUs (AMD EPYC, Intel Xeon).", "r²SCAN+rVV10 single point of a molecule in our DFT code, with a search for lower electronic states, 2 runs (4 to 16 atoms): 38 to 47 s each on 8 vCPUs (AMD EPYC).", "rev-vdW-DF2 single point of a molecule in our DFT code, with a search for lower electronic states, 2 runs (4 to 16 atoms): 26 to 30 s each on 8 vCPUs (AMD EPYC).", "RPBE single point of a molecule in our DFT code, with a search for lower electronic states, 2 runs (4 to 16 atoms): 13 to 15 s each on 8 vCPUs (AMD EPYC).", "HSE06-D3(BJ) single point of a molecule in our DFT code, with a search for lower electronic states (16 atoms): 13 s on one H200.", "ωB97M-V single point of a molecule in our DFT code, with a search for lower electronic states (16 atoms): 20 s on one H200.", "ωB97M-V single point in our DFT code, with a search for lower electronic states, 2 runs (92 atoms): 45 to 48 s each on one H200.", "r²SCAN+rVV10 single point of a molecule in our DFT code, with a search for lower electronic states, 2 runs (20 atoms): 50 to 324 s each on 16 vCPUs (AMD EPYC, Intel Xeon).", "rev-vdW-DF2 single point of a molecule in our DFT code, with a search for lower electronic states (20 atoms): 37 s on 16 vCPUs (AMD EPYC).", "RPBE single point of a molecule in our DFT code, with a search for lower electronic states (20 atoms): 42 s on 16 vCPUs (Intel Xeon).", "HSE06-D3(BJ) single point of a molecule in our DFT code, with a search for lower electronic states (20 atoms): 12 s on one H100.", "ωB97M-V single point of a molecule in our DFT code, with a search for lower electronic states (20 atoms): 21 s on one H100.", "HSE06-D3(BJ) single point of a molecule in our DFT code, with a search for lower electronic states (4 atoms): 31 s on 8 vCPUs (AMD EPYC).", "ωB97M-V single point of a molecule in our DFT code, with a search for lower electronic states (4 atoms): 78 s on 8 vCPUs (AMD EPYC).", "r²SCAN+rVV10 single point of the bulk crystal in our DFT code, with a search for lower electronic states (8 atoms): 7 s on 16 vCPUs (AMD EPYC).", "rev-vdW-DF2 single point of the bulk crystal in our DFT code, with a search for lower electronic states (8 atoms): 5 s on 16 vCPUs (AMD EPYC).", "RPBE single point of the bulk crystal in our DFT code, with a search for lower electronic states (8 atoms): 5 s on 16 vCPUs (AMD EPYC).", "HSE06-D3(BJ) single point of the bulk crystal in our DFT code, with a search for lower electronic states (8 atoms): 97 s on 16 vCPUs (AMD EPYC).", "ωB97M-V single point of the bulk crystal in our DFT code, with a search for lower electronic states (8 atoms): 18 s on one H200."]}